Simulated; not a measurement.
{"material": "amorphous SiO₂/largely crystalline HfO₂ with an oxide layer of 75% Li and 25% Y", "family": "dipole layers between amorphous silica and largely crystalline hafnia", "design": {"dopant": "Y", "codopant": "Li", "share": 75}, "added_cations_1e14_per_cm2": {"Li": 5.44, "Y": 1.81}, "method": "Learned potentials made this structure. NEP89 quenched the two films, and PET-MAD relaxed them, and then, with every mass set to 25 u, melted the middle of the stack at 5000 K, held it at 3200 K for 4.5 ps, cooled it to 1400 K in 9 ps and then to 100 K, and relaxed it. r²SCAN at 500 eV (PAW, Γ point, dipole correction) then relaxed it for up to 12 steps, towards 0.12 eV/Å. Atoms tagged 0 stayed where the potentials put them, and those tagged 2 moved as one body. The undoped stacks' and crystalline oxides' values were calculated beforehand in the DFT code, with the same PAW files. A threshold shift is the vacuum step of a blank, which is the same stack with a layer of HfO₂, less this stack's.", "check_against_measurements": "This method missed its check: for six elements, differences between mean shifts were 0.32 V off, where 0.25 was allowed and predicting no change gives 0.44. That supports a large change's direction, and not its size. The other quantities are unchecked. No measured shift was compared for Li. Measured with Y alone, in other stacks: −0.14 V for 0.1 nm of its oxide, and −0.22 V for 0.7 nm (Zheng et al., IEEE Transactions on Electron Devices, 2022).", "limits": "There is no silicon channel, gate metal or fixed charge, and the layer was put at the interface by hand. The potentials have no explicit long-range electrostatics. PET-MAD's energies favour large dipoles more than r²SCAN's do, so it probably exaggerates differences between layers. The slab's free faces can set its gap. The melt's height is fixed by an assumed volume for each oxide, which the added thickness mostly repeats.", "note": "This is one small glass. Its step scatters from glass to glass by 0.6 to 1.2 V, depending on the layer, so only the mean of many is a prediction. A state's shares are as the DFT code divides it among the atoms, and another division would give other shares.", "zero_of_the_shifts": "The blank only adds HfO₂ to HfO₂, which should shift nothing, yet its vacuum step lies 0.26 ± 0.05 V from that of the stack with no layer, for an unknown cause. So the zero of these shifts is unsure by about that much, and those from the blank were mostly more negative than the measured ones.", "threshold_shift_of_all_cells_V": {"mean": -0.751, "standard_error": 0.082, "cells": 127, "mean_from_the_stack_with_no_layer": -0.49}, "r2SCAN": {"vacuum_step_hafnia_less_silica_eV": -0.497, "slab_gap_eV": 4.299, "highest_filled_state_shares": {"O": 0.92, "Si": 0.0, "Hf": 0.03, "Li": 0.02, "Y": 0.02}, "lowest_empty_state_shares": {"O": 0.6, "Si": 0.38, "Hf": 0.0, "Li": 0.01, "Y": 0.0}, "threshold_shift_V": -0.769, "largest_force_left_eV_per_angstrom": 0.119, "dopants": {"Li": {"effective_coordination_number": 2.96, "oxygen_bond_angstrom": 1.884, "share_of_its_oxygens_on_Si": 0.6, "share_of_its_oxygens_on_Hf": 0.6}, "Y": {"effective_coordination_number": 4.51, "oxygen_bond_angstrom": 2.228, "share_of_its_oxygens_on_Si": 0.56, "share_of_its_oxygens_on_Hf": 0.67}}, "Si_O_Si_bridges": 43, "oxygens_on_one_Si": 10, "O_O_bonds": 0}, "structure_from_the_learned_potentials": {"cell_angstrom": [10.5, 10.5, 27.0], "elements": "O O Si O O O O O O Si Si O Si Si Si O O O Si O O O Si O O O Si Si O O Si O O O Si O Si O O Si O O O O O Si O Si O Si Si O O Si Si Si O O O O O Si O O O O Si Si O O O O Hf O O Hf Hf O O Hf O O O Hf O O O O O O O O O Hf O O O Hf Hf O O Hf O Hf O O Hf O Hf O Hf O O O Hf O Hf Hf O O O O O Hf Hf O Hf Hf Hf Hf O O O O O O Hf O O O O Hf O O Li O Y Li O O Li O Li O Li O Li Y", "tags": "01111011100000101111101111100001011011100010001001100011011011101101010121122121111122211211222211222111122221212111122222112112111111221122222211111111111111", "positions_angstrom": [[4.499, 5.243, 7.832], [2.184, 2.549, 9.215], [5.566, 1.845, 13.358], [4.66, 6.048, 12.726], [6.413, 8.021, 12.03], [5.368, 9.921, 7.662], [3.853, 5.113, 16.147], [9.78, 0.33, 10.315], [0.25, 6.414, 9.165], [0.792, 3.009, 8.482], [7.914, 2.068, 6.208], [8.447, 5.785, 8.341], [2.76, 0.124, 5.468], [0.438, 2.083, 5.697], [9.202, 6.622, 9.557], [2.792, 8.955, 5.054], [10.061, 4.533, 13.01], [9.215, 8.263, 9.864], [1.365, 6.094, 10.267], [8.934, 5.943, 11.04], [1.29, 9.086, 10.555], [0.823, 3.657, 5.313], [5.146, 7.147, 11.636], [5.976, 1.242, 9.65], [9.936, 9.194, 12.316], [8.027, 2.32, 10.856], [10.316, 3.027, 13.604], [3.788, 9.513, 7.855], [1.086, 4.467, 7.763], [6.609, 2.054, 5.203], [2.963, 7.455, 5.885], [5.394, 6.433, 10.149], [4.731, 3.863, 5.578], [5.648, 2.597, 11.826], [5.055, 5.03, 9.38], [4.02, 1.155, 5.049], [2.618, 3.403, 10.52], [1.216, 2.849, 14.398], [8.984, 9.134, 14.625], [8.201, 5.135, 6.884], [9.337, 1.757, 5.455], [6.716, 5.608, 6.315], [10.223, 2.087, 12.248], [8.079, 3.522, 6.912], [2.84, 0.066, 7.087], [6.01, 0.874, 8.077], [6.303, 3.947, 9.565], [5.057, 2.26, 5.735], [9.622, 5.495, 6.114], [9.571, 1.883, 10.769], [6.509, 2.582, 10.452], [3.342, 8.028, 7.362], [1.396, 0.926, 5.007], [5.08, 5.308, 6.302], [2.784, 8.466, 10.408], [9.967, 5.963, 12.321], [7.493, 1.018, 7.398], [3.777, 8.223, 11.682], [1.454, 4.537, 10.57], [1.676, 6.366, 5.902], [3.932, 4.299, 10.25], [10.246, 8.532, 13.781], [10.099, 2.841, 9.552], [4.261, 6.503, 5.504], [3.55, 9.53, 9.46], [0.858, 6.613, 11.741], [0.707, 5.04, 6.251], [10.173, 9.311, 10.725], [0.707, 1.94, 7.279], [9.154, 2.772, 14.712], [5.08, 1.998, 7.348], [1.289, 8.609, 14.342], [8.776, 4.599, 20.454], [5.303, 10.13, 18.275], [7.007, 10.184, 16.254], [3.524, 2.012, 21.559], [7.024, 2.013, 21.561], [1.502, 2.182, 17.531], [5.273, 5.961, 21.934], [1.648, 8.837, 16.693], [10.451, 7.536, 16.335], [10.404, 4.711, 16.36], [8.755, 7.338, 18.146], [8.744, 8.819, 16.719], [0.02, 8.735, 20.178], [8.777, 3.157, 21.983], [3.524, 8.734, 20.175], [2.811, 2.547, 11.804], [6.846, 0.876, 13.512], [3.528, 6.013, 19.976], [7.034, 4.918, 16.292], [0.002, 10.126, 16.476], [7.018, 8.733, 20.176], [8.768, 9.847, 20.461], [7.022, 6.015, 19.976], [8.769, 0.713, 21.933], [1.874, 4.874, 18.101], [0.004, 6.168, 17.881], [5.272, 9.851, 20.464], [7.028, 3.484, 20.167], [1.773, 3.154, 21.977], [0.025, 0.95, 17.942], [3.491, 2.577, 16.158], [5.292, 3.568, 16.412], [8.731, 4.836, 18.319], [0.024, 6.015, 19.974], [5.276, 4.601, 20.452], [5.272, 0.716, 21.94], [0.021, 7.258, 21.564], [8.671, 10.107, 18.338], [3.522, 7.259, 21.564], [3.392, 10.215, 16.328], [8.768, 8.403, 21.988], [5.278, 4.841, 18.285], [8.616, 3.665, 16.538], [5.243, 7.385, 18.074], [6.986, 6.248, 17.846], [0.022, 2.011, 21.558], [1.772, 5.959, 21.93], [3.526, 3.483, 20.166], [1.772, 0.712, 21.931], [0.02, 0.764, 19.974], [9.691, 6.962, 13.575], [6.934, 0.991, 17.83], [7.018, 7.258, 21.565], [4.245, 0.922, 13.307], [1.952, 3.978, 16.045], [1.772, 9.846, 20.459], [5.24, 8.844, 16.638], [3.529, 6.234, 17.86], [7.017, 7.708, 16.302], [6.995, 2.36, 16.281], [1.784, 10.163, 18.347], [5.183, 2.137, 17.953], [3.53, 0.764, 19.976], [1.772, 8.402, 21.986], [3.364, 1.166, 17.72], [8.897, 2.122, 17.82], [7.019, 0.764, 19.977], [0.024, 3.484, 20.164], [5.269, 8.406, 21.993], [1.776, 4.598, 20.452], [8.772, 5.961, 21.932], [5.275, 3.159, 21.979], [3.901, 1.071, 11.461], [5.371, 3.166, 14.283], [6.882, 9.198, 13.741], [4.748, 4.196, 12.652], [2.652, 6.944, 9.832], [3.383, 7.689, 16.333], [3.752, 10.137, 14.446], [1.821, 5.501, 14.726], [2.721, 2.089, 13.558], [1.707, 7.411, 18.15], [7.904, 1.367, 14.912], [4.977, 8.704, 14.595], [0.103, 6.05, 15.0], [3.285, 6.917, 14.238]]}, "structure_after_r2SCAN": {"cell_angstrom": [10.5, 10.5, 27.0], "elements": "O O Si O O O O O O Si Si O Si Si Si O O O Si O O O Si O O O Si Si O O Si O O O Si O Si O O Si O O O O O Si O Si O Si Si O O Si Si Si O O O O O Si O O O O Si Si O O O O Hf O O Hf Hf O O Hf O O O Hf O O O O O O O O O Hf O O O Hf Hf O O Hf O Hf O O Hf O Hf O Hf O O O Hf O Hf Hf O O O O O Hf Hf O Hf Hf Hf Hf O O O O O O Hf O O O O Hf O O Li O Y Li O O Li O Li O Li O Li Y", "tags": "01111011100000101111101111100001011011100010001001100011011011101101010121122121111122211211222211222111122221212111122222112112111111221122222211111111111111", "positions_angstrom": [[4.499, 5.243, 7.832], [2.146, 2.519, 9.257], [5.332, 1.831, 13.247], [4.359, 6.062, 12.674], [6.192, 8.018, 12.015], [5.368, 9.921, 7.662], [3.438, 4.977, 16.094], [9.619, 0.346, 10.2], [0.198, 6.479, 9.147], [0.792, 3.009, 8.482], [7.914, 2.068, 6.208], [8.447, 5.785, 8.341], [2.76, 0.124, 5.468], [0.438, 2.083, 5.697], [9.145, 6.666, 9.515], [2.792, 8.955, 5.054], [9.848, 4.474, 12.902], [9.087, 8.298, 9.745], [1.281, 6.106, 10.254], [8.854, 5.969, 10.965], [1.144, 9.115, 10.447], [0.823, 3.657, 5.313], [4.923, 7.16, 11.628], [5.945, 1.235, 9.639], [9.765, 9.181, 12.202], [7.935, 2.397, 10.81], [10.052, 2.968, 13.519], [3.788, 9.513, 7.855], [1.086, 4.467, 7.763], [6.609, 2.054, 5.203], [2.963, 7.455, 5.885], [5.245, 6.457, 10.151], [4.731, 3.863, 5.578], [5.491, 2.636, 11.761], [4.968, 5.045, 9.394], [4.02, 1.155, 5.049], [2.527, 3.429, 10.548], [0.923, 2.777, 14.34], [8.611, 9.076, 14.47], [8.201, 5.135, 6.884], [9.337, 1.757, 5.455], [6.716, 5.608, 6.315], [10.076, 2.019, 12.176], [8.079, 3.522, 6.912], [2.84, 0.066, 7.087], [6.01, 0.874, 8.077], [6.21, 3.968, 9.552], [5.057, 2.26, 5.735], [9.622, 5.495, 6.114], [9.453, 1.892, 10.685], [6.406, 2.603, 10.432], [3.342, 8.028, 7.362], [1.396, 0.926, 5.007], [5.08, 5.308, 6.302], [2.637, 8.491, 10.35], [9.838, 5.922, 12.263], [7.493, 1.018, 7.398], [3.556, 8.253, 11.672], [1.345, 4.54, 10.498], [1.676, 6.366, 5.902], [3.828, 4.315, 10.238], [9.914, 8.511, 13.678], [10.047, 2.839, 9.496], [4.261, 6.503, 5.504], [3.479, 9.54, 9.445], [0.779, 6.568, 11.758], [0.707, 5.04, 6.251], [10.02, 9.34, 10.625], [0.707, 1.94, 7.279], [8.834, 2.731, 14.568], [5.08, 1.998, 7.348], [0.949, 8.591, 14.26], [8.343, 4.518, 20.304], [4.878, 10.052, 18.114], [6.605, 10.106, 16.086], [3.092, 1.931, 21.41], [6.592, 1.932, 21.412], [1.118, 2.11, 17.41], [4.841, 5.88, 21.785], [1.243, 8.768, 16.555], [10.036, 7.465, 16.193], [10.011, 4.64, 16.235], [8.336, 7.267, 18.008], [8.336, 8.736, 16.581], [-0.412, 8.654, 20.028], [8.344, 3.075, 21.834], [3.091, 8.653, 20.026], [2.659, 2.619, 11.866], [6.637, 0.907, 13.402], [3.096, 5.932, 19.826], [6.625, 4.841, 16.145], [-0.411, 10.058, 16.336], [6.586, 8.652, 20.027], [8.336, 9.766, 20.312], [6.59, 5.933, 19.826], [8.337, 0.632, 21.784], [1.442, 4.801, 17.996], [-0.414, 6.099, 17.744], [4.839, 9.77, 20.315], [6.596, 3.403, 20.018], [1.341, 3.073, 21.828], [-0.37, 0.884, 17.797], [3.112, 2.459, 15.998], [4.895, 3.479, 16.323], [8.303, 4.76, 18.164], [-0.408, 5.934, 19.825], [4.844, 4.52, 20.303], [4.84, 0.635, 21.791], [-0.412, 7.177, 21.415], [8.247, 10.032, 18.185], [3.09, 7.178, 21.414], [2.978, 10.13, 16.187], [8.336, 8.321, 21.839], [4.89, 4.758, 18.157], [8.216, 3.606, 16.394], [4.818, 7.3, 17.937], [6.568, 6.168, 17.699], [-0.41, 1.93, 21.408], [1.339, 5.878, 21.781], [3.094, 3.402, 20.016], [1.34, 0.631, 21.782], [-0.412, 0.683, 19.825], [9.45, 6.924, 13.468], [6.538, 0.901, 17.678], [6.586, 7.177, 21.416], [4.057, 0.842, 13.191], [1.579, 3.917, 15.965], [1.339, 9.765, 20.31], [4.801, 8.746, 16.504], [3.105, 6.162, 17.73], [6.598, 7.634, 16.164], [6.613, 2.275, 16.146], [1.37, 10.087, 18.2], [4.786, 2.047, 17.83], [3.098, 0.683, 19.827], [1.34, 8.321, 21.837], [2.968, 1.073, 17.582], [8.514, 2.05, 17.655], [6.587, 0.683, 19.828], [-0.408, 3.403, 20.014], [4.837, 8.324, 21.844], [1.344, 4.517, 20.303], [8.34, 5.88, 21.783], [4.842, 3.077, 21.829], [3.536, 1.02, 11.426], [5.027, 3.124, 14.184], [6.477, 9.249, 13.705], [4.661, 4.253, 12.668], [2.556, 6.96, 9.798], [2.971, 7.593, 16.184], [3.374, 10.118, 14.325], [1.464, 5.477, 14.653], [2.616, 2.181, 13.653], [1.29, 7.336, 18.008], [7.656, 1.297, 14.826], [4.552, 8.656, 14.466], [-0.264, 5.982, 14.919], [2.827, 6.957, 14.032]]}, "run_times": ["melt and quench of 2 cells with the learned potential PET-MAD, 64 runs (158 atoms): 1,985 to 5,179 s each on 4 vCPUs (AMD EPYC, Intel Xeon).", "r²SCAN relaxation, 127 runs (158 atoms): 90 to 595 s each on 16 vCPUs (AMD EPYC, Intel Xeon).", "HSE06 single point, 4 runs (158 atoms): 403 to 1,016 s each on 16 vCPUs (AMD EPYC, Intel Xeon)."]}